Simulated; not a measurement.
{"formula": "BaAu4Sn4", "space_group": "C2/m", "property": "Mössbauer parameters", "of": {"nucleus": "119Sn"}, "method": {"name": "r²SCAN", "program": "dft", "known_error": "In our tests its isomer shifts missed 27 measured ones by 0.12 mm/s on average, and its splittings were typically a quarter off, and too large for tin(II)."}, "notes": ["The parameters are for atoms at rest. Velocities are for the γ ray of 23.87 keV. The splitting has the sign of eQVzz, for the excited level's tabulated quadrupole moment Q of −132 mb (Stone, IAEA, INDC(NDS)-0833, 2021). A site's number counts its element's sites in the structure's order.", "The isomer shift is against CaSnO₃ or SnO₂, from the density at the nucleus by a straight line that is fitted to the measured shifts of 27 sites. How well it ranks similar crystals hasn't been tested.", "Spin–orbit coupling is left out, which can move the gradients at and beside Au and Sn. In our tests it moved some heavy elements' by next to nothing, and Bi's in Bi₂Se₃ by over half.", "Where the asymmetry is near 1, the signs and Vzz's axis say little."], "structure": {"cell": {"a": 12.783, "b": 4.866, "c": 9.906, "beta": 129.87}, "sites": [["Ba", "2a", 0, 0, 0], ["Au", "4i", 0.2976, 0, 0.6718], ["Au", "4i", 0.4274, 0, 0.2024], ["Sn", "4i", 0.1996, 0, 0.8471], ["Sn", "4i", 0.3505, 0, 0.4391]], "relaxed_in": "r²SCAN", "starting_structure": "a calculated one from the Alexandria database"}, "values": {"sites": {"Sn1": {"isomer_shift_mm_per_s": 2.28, "quadrupole_splitting_mm_per_s": 0.96, "Vzz_1e21_V_per_m2": -11.5, "asymmetry": 0.14, "Vzz_axis": "at 47° to its shortest bond (to Au)"}, "Sn2": {"isomer_shift_mm_per_s": 2.3, "quadrupole_splitting_mm_per_s": 0.75, "Vzz_1e21_V_per_m2": -8.11, "asymmetry": 0.83, "Vzz_axis": "towards a neighbouring Au"}}, "mean_isomer_shift_mm_per_s": 2.29}, "ground_state": {"method": "r²SCAN", "program": "dft", "energy_above_hull_meV_per_atom": 59, "magnetic_order": "none"}, "notes_on_the_results": {"notes": ["By Löwdin's projections, Sn1's valence shell holds 1.60 s and 2.68 p electrons, of which the p orbital along the axis of Vzz holds 1.01 electrons, and the two across it 0.83 each on average; Sn2's valence shell holds 1.64 s and 2.69 p electrons, of which the p orbital along the axis of Vzz holds 0.96 electrons, and the two across it 0.87 each on average. These counts move charge from anions to cations, so they compare only between sites with like neighbours, and to about 0.03 electron. In our tests an imbalance of under 0.2 electron followed the gradient poorly. In a few test crystals an s electron was worth about +3.6 mm/s of shift, and a p electron −0.4."]}, "run_times": {"this_property": ["r²SCAN single point with electric field gradients, 2 runs (9 atoms): 23 s (900 k-points) and 56 s (1,944 k-points) on 16 vCPUs (AMD EPYC).", "r²SCAN single point (9 atoms, 375 k-points): 16 s on 16 vCPUs (AMD EPYC).", "Together these used 25 vCPU-minutes."]}}